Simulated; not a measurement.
{"formula": "NiPt2In4", "space_group": "R-3m", "property": "plasma frequency and Fermi velocity", "method": {"name": "r²SCAN", "program": "The DFT code and BoltzTraP2 26.3.1", "known_error": "In our tests on 28 metals, its plasma frequencies missed the measured ones by 13% in the median and were mostly too high, most of all in the magnets Fe and FeSn, at 1.7 and 2.6 times the measured."}, "notes": ["BoltzTraP2 interpolated the bands from 1118 irreducible k-points. The sums over the Fermi surface are at 300 K, without spin–orbit coupling. The plasma frequency is Drude's, unscreened. All electrons are taken to have one mean free path λ, which isn't calculated. Correlations that make electrons heavier are left out."], "structure": {"cell": {"a": 4.245, "c": 27.33}, "sites": [["Ni", "3a", 0, 0, 0], ["Pt", "6c", 0, 0, 0.0931], ["In", "6c", 0, 0, 0.1989], ["In", "6c", 0, 0, 0.3764]], "relaxed_in": "r²SCAN", "starting_structure": "a calculated one from the Alexandria database"}, "values": {"plasma_frequency_eV": 5.94, "rms_fermi_velocity_1e5_m_per_s": 7.35, "resistivity_times_mean_free_path_1e-16_ohm_m2": 10.7, "lowest_plasma_frequency_eV": 5.56, "highest_plasma_frequency_eV": 6.12, "resistivity_times_mean_free_path_along_best_axis_1e-16_ohm_m2": 10.5, "resistivity_times_mean_free_path_along_worst_axis_1e-16_ohm_m2": 11.3}, "ground_state": {"method": "r²SCAN", "program": "dft", "energy_above_hull_meV_per_atom": 118, "magnetic_order": "none"}, "notes_on_the_results": {"notes": ["The plasma frequency is 6.12 eV in the ab plane and 5.56 along c, with a root mean square of 5.94. On their own k-mesh, these sums have 0.51 states per eV and atom at the Fermi level.", "The resistivity times λ is 10.5 × 10⁻¹⁶ Ω m² in the ab plane and 11.3 along c, with a harmonic mean of 10.7."]}, "run_times": {"this_property": ["r²SCAN single point with band energies, 2 runs (7 atoms, 392 k-points): 19 s (bands at 66 k-points) and 30 s (bands at 169 k-points) on 4 vCPUs (Intel Xeon).", "r²SCAN single point with band energies, 5 runs (7 atoms, 392 k-points): from 16 s (bands at 438 k-points) to 40 s (bands at 1,118 k-points) on 16 vCPUs (Intel Xeon), summing to 2.3 min.", "BoltzTraP2, band interpolation and Boltzmann transport, 4 runs (7 atoms, 6 bands): from 10 s (66 irreducible k-points) to 14 s (169 irreducible k-points) on 4 vCPUs (AMD EPYC), summing to 44 s.", "Together these used 43 vCPU-minutes."]}}